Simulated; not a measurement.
{"formula": "AcPaMoO6", "space_group": "Pc", "property": "orbital make-up of the electronic states", "method": {"name": "r²SCAN, with Löwdin's projections of the states", "program": "our DFT code", "known_error": "In our tests on 61 crystals, our DFT code and VASP agreed within 0.05 eV on a centre and 1 point on a share nine times in ten, but another choice of orbitals often changes a share by 10 to 60% of itself, and typically moves a centre by 0.1 eV, or by 0.3 for an early metal's d and 0.7 for a metal's p."}, "notes": ["Our DFT code projects the states on free atoms' orbitals, made orthogonal by Löwdin's method, and our own script averages over energy, so counts and shares are approximate.", "A shell's centre is the mean energy of the middle 80% of its filled states, over all its element's atoms, and its marks are the means around their 10% and 90% points. Its count includes its share of the bonds, so a formally empty shell has one too.", "What a shell has below the lowest energy that is counted, as in the 2s bands of N, O and F, is left out, so its count can be short.", "Energies are from the valence-band top, and states are counted down to −12 eV. A shell may have gaps between its marks, so its centre is a mean and needn't be a level. Weight in a distant band can pull a mark far out, and the centre too.", "In reality the 5f states of Pa are much changed by spin–orbit coupling and by correlation, which are left out, so their figures are only a rough guide.", "The shares of the highest filled and the lowest empty state are means over any states that are degenerate with them. Those within 0.3 eV can differ, since a flatter band nearby can outweigh that state.", "The rest of the states lies in shells that aren't named, such as most elements' outer s, or in no orbital, as between the atoms. Most metals' empty p shells aren't projected on, so their neighbours' counts and shares take in part of that weight.", "The d shells of Ac and Pa are wide enough to take in part of the neighbours' states, so their weight in the filled states can be too high.", "The f shell of Ac is empty in the free atom, so its count is mixed in from other states, and its weight in the filled states depends much on the projection.", "The remaining notes are on the crystal's structure and ground state.", "Few compounds of Pa have been made, so a missing competing phase is likelier than usual.", "r²SCAN can choose the wrong magnetic order, or give one to a crystal that really has none."], "caution": "The crystal's structure or ground state is in some doubt; see the notes after the results.", "structure": {"cell": {"a": 5.535, "b": 4.228, "c": 11.554, "beta": 117.98}, "sites": [["Ac", "2a", 0, 0.0349, 0], ["Pa", "2a", 0.3387, 0.3678, 0.3296], ["Mo", "2a", 0.6788, 0.272, 0.6667], ["O", "2a", 0.0044, 0.0027, 0.7177], ["O", "2a", 0.3314, 0.4948, 0.6443], ["O", "2a", 0.4214, 0.0458, 0.4908], ["O", "2a", 0.5672, 0.0158, 0.7927], ["O", "2a", 0.7321, 0.4843, 0.5287], ["O", "2a", 0.9788, 0.497, 0.8444]], "relaxed_in": "r²SCAN", "starting_structure": "a calculated one from the Alexandria database"}, "values": {"filled_shells": {"Ac 6d": {"electrons_per_atom": 1.1, "centre_eV": -4.69, "lower_mark_eV": -6.3, "upper_mark_eV": -2.9}, "Ac 5f": {"electrons_per_atom": 0.4, "centre_eV": -4.12, "lower_mark_eV": -6.0, "upper_mark_eV": -2.5}, "Pa 6d": {"electrons_per_atom": 1.5, "centre_eV": -5.21, "lower_mark_eV": -6.4, "upper_mark_eV": -3.0}, "Pa 5f": {"electrons_per_atom": 1.5, "centre_eV": -3.68, "lower_mark_eV": -5.6, "upper_mark_eV": -1.3}, "Mo 4d": {"electrons_per_atom": 3.8, "centre_eV": -3.73, "lower_mark_eV": -6.4, "upper_mark_eV": -0.2}, "O 2p": {"electrons_per_atom": 4.7, "centre_eV": -4.15, "lower_mark_eV": -6.1, "upper_mark_eV": -2.6}}, "shares_within_0.3_eV_of_the_valence_band_top_percent": {"Mo 4d": 61, "O 2p": 25, "Pa 5f": 8, "Pa 6d": 2, "Ac 6d": 1, "Ac 5f": 1, "the rest": 2}, "shares_within_0.3_eV_of_the_conduction_band_bottom_percent": {"Mo 4d": 56, "O 2p": 21, "Pa 5f": 17, "Pa 6d": 2, "Ac 6d": 1, "Ac 5f": 1, "the rest": 2}, "shares_of_the_highest_filled_state_percent": {"Mo 4d": 61, "O 2p": 28, "Pa 5f": 6, "Ac 6d": 1, "Ac 5f": 1, "Pa 6d": 1, "the rest": 2}, "shares_of_the_lowest_empty_state_percent": {"Mo 4d": 56, "Pa 5f": 19, "O 2p": 17, "Pa 6d": 4, "Ac 6d": 1, "Ac 5f": 1, "the rest": 2}, "other_spins_edge_below_the_valence_band_top_eV": 2.23, "other_spins_edge_above_the_conduction_band_bottom_eV": 0.5, "top_and_bottom_have_opposite_spins": false}, "ground_state": {"method": "r²SCAN", "program": "our DFT code", "energy_above_hull_meV_per_atom": 232, "magnetic_order": "ferromagnetic", "kind_of_order_is_decided_in_this_method": false}, "notes_on_the_results": {"notes": ["The remaining notes are on the crystal's structure and ground state.", "The crystal's relaxation began in space group P4_2nm with 18 atoms in the primitive cell, and didn't keep that symmetry.", "The magnetic order is undecided, since the lowest states are too close to rank with confidence.", "The gap depends on the order: in r²SCAN and on the same k-points, another state, with opposed spins and no net moment, has a gap that is 0.12 eV wider.", "Without a U, the gap in r²SCAN of a compound with moments on an open d shell can be several times too narrow."]}, "run_times": {"this_property": ["Our DFT code, r²SCAN single point with density of states (36 atoms, 72 k-points, 420-point k-mesh for the density of states, spin-polarised): 21 min on 16 vCPUs (Intel Xeon)."]}}